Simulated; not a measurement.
{"formula": "Hf2Pd4ZnAl", "space_group": "P-3m1", "property": "Bader charges", "method": {"name": "r²SCAN, with Bader's analysis of the density", "program": "our DFT code", "known_error": "In our tests on over 100 crystals, our DFT code's and VASP's mean charges of an element differed by 0.01 e in the median, and by about 0.3 e at most, in perchlorates, where our DFT code's match a calculation with all the electrons."}, "notes": ["Sites are numbered by element in the order of the structure's list, and are given only where an element's atoms differ by 0.05 e or more.", "A Bader charge is not an oxidation state: in a salt it's usually smaller, and in an alloy it also counts how the atoms share the space.", "Our own script averages the atoms' charges, and gives any maximum of the density on a bond between two like atoms of a non-metal or metalloid to those atoms.", "Electrons between the atoms, as in an electride, count as an atom's unless the density has a maximum there.", "The values leave out spin–orbit coupling."], "structure": {"cell": {"a": 4.261, "c": 8.531}, "sites": [["Hf", "2d", "1/3", "2/3", 0.2481], ["Pd", "2d", "1/3", "2/3", 0.5863], ["Pd", "2d", "1/3", "2/3", 0.9116], ["Zn", "1a", 0, 0, 0], ["Al", "1b", 0, 0, 0.5]], "relaxed_in": "r²SCAN", "starting_structure": "a calculated one from the Open Quantum Materials Database"}, "values": {"mean_charges_e": {"Hf": 1.82, "Pd": -1.39, "Zn": 0.25, "Al": 1.67}, "charges_of_unlike_sites_e": {"Pd1": -1.74, "Pd2": -1.04}, "mean_basin_volumes_Å3": {"Hf": 14.1, "Pd": 21.1, "Zn": 13.4, "Al": 8.2}}, "ground_state": {"method": "r²SCAN", "program": "our DFT code", "energy_above_hull_meV_per_atom": 33, "magnetic_order": "none"}, "run_times": {"this_property": ["Our DFT code, r²SCAN single point with Bader charges (8 atoms, 882 k-points): 41 s on 4 vCPUs (AMD EPYC)."]}}